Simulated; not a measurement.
{"formula": "Sc2PtAuGe2", "space_group": "P3m1", "property": "phonon-limited electrical resistivity", "method": {"name": "Harmonic phonons and their coupling to the electrons by linear response in r²SCAN, without spin–orbit coupling, and then the Boltzmann equation, whose result our own script scales to the converged plasma energy", "program": "dft", "known_error": "In our tests it gave 0.35 to 1.6 times the measured resistivities of 37 compounds, and typically 0.85 times."}, "notes": ["The mesh of phonons stands for a supercell 13 Å wide. The electrons' smearing of 0.4 eV, with which the phonons were calculated, can hide a weak charge-density wave. For the sums over the Fermi surface, the phonons and their coupling were interpolated onto a much denser mesh.", "The resistivity that is given without an axis is the inverse of the conductivity's mean over directions, the mean free path is a mean too, and the plasma energy a root mean square.", "The wire is a square one along the best of three directions at right angles, whose walls scatter every electron diffusely. Wires in other directions may differ: in our two tests on cubic metals, they gave up to 7% more in NiAl, and about twice as much in ReO₃.", "Spin–orbit coupling is left out, which may matter with Pt and Au.", "In our tests on 20 superconductors, λ in r²SCAN was typically 1.5 times the value inferred from experiment."], "caution": "Some of these results are doubtful; see the notes after them.", "values": {"resistivity_300K_microohm_cm": 26, "resistivity_by_axis_300K_microohm_cm": {"a": 23, "c": 32}, "resistivity_rise_300K_percent_per_K": 0.36, "resistivity_77K_microohm_cm": 4.4, "resistivity_of_8nm_wire_along_best_of_three_axes_300K_microohm_cm": 43, "current_weighted_mean_free_path_300K_nm": 9.2, "drude_lifetime_300K_fs": 13, "electronic_thermal_conductivity_by_wiedemann_franz_300K_W_per_m_K": 29, "plasma_energy_eV": 3.8, "plasma_energy_by_axis_eV": {"a": 4.0, "c": 3.4}, "root_mean_square_fermi_speed_1e6_m_per_s": 0.59, "states_of_both_spins_at_fermi_level_per_eV_per_atom": 0.28, "electron_phonon_coupling_lambda": 0.29, "transport_electron_phonon_coupling": 0.32, "phonon_energy_below_which_half_of_the_transport_coupling_lies_meV": 13, "phonon_energy_below_which_half_of_the_resistivity_at_77K_lies_meV": 9.2}, "structure": {"cell": {"a": 4.28, "c": 6.838}, "sites": [["Sc", "1a", 0, 0, 0], ["Sc", "1a", 0, 0, 0.4824], ["Pt", "1b", "1/3", "2/3", 0.189], ["Au", "1c", "2/3", "1/3", 0.6895], ["Ge", "1b", "1/3", "2/3", 0.7967], ["Ge", "1c", "2/3", "1/3", 0.2763]], "relaxed_in": "r²SCAN", "starting_structure": "a calculated one from the Open Quantum Materials Database"}, "ground_state": {"method": "r²SCAN", "program": "dft", "energy_above_hull_meV_per_atom": 2, "magnetic_order": "none"}, "notes_on_the_results": {"notes": ["In μΩ cm, the resistivity is 1207 times the transport coupling, λ_tr, over the square of the plasma energy in eV, times 0.96 for how fully 300 K excites the phonons, and times 1.00 for the rest: the current favours the states that scatter least, and the bands change within kT of the Fermi level. The rise with temperature and the value at 77 K are by Ziman's formula, which at 77 K lay 10 to 80% above the full Boltzmann equation in our tests.", "The mean free path isn't scaled to the converged plasma energy, and its convergence with the mesh for the Fermi surface wasn't checked. With an eighth of the points on the mesh for the Fermi surface, the resistivity comes out 1% lower, and the wire's differs by 1%. The full mesh's density of states is within 3% of the converged one. The phonons' own mesh wasn't refined. At q = (0.5, 0, 0) and q = (0.5, 0, 0.5) in the reciprocal axes of the cell that is given, where a distortion would double the primitive cell, the phonons are merely interpolated, so an instability there could be missed."]}, "run_times": {"this_property": ["r²SCAN single point, 2 runs (6 atoms): 8 s (108 k-points) and 23 s (972 k-points) on 4 vCPUs (Intel Xeon).", "r²SCAN relaxation (6 atoms, 450 k-points, 3 steps): 18 s on 4 vCPUs (Intel Xeon).", "r²SCAN DFPT electron–phonon coupling with its ground state, Boltzmann resistivity and Eliashberg equations (6 atoms, 486 k-points, 18-point q-mesh, 9,216-point fine k- and q-mesh): 8.8 min on 60 vCPUs (Intel Xeon).", "Together these used 8.9 vCPU-hours."]}}